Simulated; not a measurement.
{"series": "β-Hydride elimination from OMe in Ti(OMe)Z3, in the gas", "what_changes": "the ligand Z, which stays", "about": "These values are gathered from the members' own records, and the series may have further members that aren't given here. A pair of members is compared in the methods that have both. The methods disagree on it if two put it in opposite orders, each by more than any stated margin, and it's otherwise too close to tell if one is within that margin. Signs are counted likewise. A percentage is null where the mean size is within the margin. Agreement between methods doesn't show that they're right.", "quantities": [{"quantity": "the reaction's enthalpy at 298 K, in kJ/mol", "methods_and_checks": ["Single points, in Gaussian bases, on PBE0-D3(BJ) structures, with shared vibrational and spin–orbit terms. CCSD(T) is in a triple-zeta basis, with MP2's correction to quadruple zeta. A member may never have been made. The check that follows covers only the members that are marked as within it. On 16 measured enthalpies of reductive elimination (of H2, CH4, SiH4 or a halogen, mostly from groups 13 and 14), ωB97M-V is off by a mean of 11 kJ/mol (3.7%), and passes the marks that were set beforehand."], "members": [{"member": "TiCl3(OMe) (Z = Cl)", "ωB97M-V": 265.6, "PBE0-D3(BJ)": 285.0, "r²SCAN-D4": 291.8, "ωB97M(2)": 280.3, "CCSD(T)": 275.1}, {"member": "Ti(NMe2)3(OMe) (Z = NMe2, dimethylamido)", "ωB97M-V": 238.9, "PBE0-D3(BJ)": 253.8, "r²SCAN-D4": 256.5, "ωB97M(2)": 243.9, "CCSD(T)": 243.9}, {"member": "Ti(OMe)4 (Z = OMe, methoxo)", "ωB97M-V": 225.1, "PBE0-D3(BJ)": 241.2, "r²SCAN-D4": 247.1, "ωB97M(2)": 230.1, "CCSD(T)": 229.0}], "agreement": {"margin": 4.0, "all methods": {"on_each_member's_sign": {"agree": 3, "disagree": 0}, "on_each_pair's_order": {"agree": 3, "disagree": 0}}, "PBE0-D3(BJ) against ωB97M-V": {"on_each_member's_sign": {"agree": 3, "disagree": 0}, "on_each_pair's_order": {"agree": 3, "disagree": 0}, "mean_difference": 16.8, "mean_absolute_difference_as_percent_of_the_mean_size": 6.9, "mean_absolute_difference_in_changes_between_members_as_percent_of_their_mean_size": 11.1}, "r²SCAN-D4 against ωB97M-V": {"on_each_member's_sign": {"agree": 3, "disagree": 0}, "on_each_pair's_order": {"agree": 3, "disagree": 0}, "mean_difference": 21.9, "mean_absolute_difference_as_percent_of_the_mean_size": 9.0, "mean_absolute_difference_in_changes_between_members_as_percent_of_their_mean_size": 21.2}, "ωB97M(2) against ωB97M-V": {"on_each_member's_sign": {"agree": 3, "disagree": 0}, "on_each_pair's_order": {"agree": 3, "disagree": 0}, "mean_difference": 8.23, "mean_absolute_difference_as_percent_of_the_mean_size": 3.4, "mean_absolute_difference_in_changes_between_members_as_percent_of_their_mean_size": 24.0}, "CCSD(T) against ωB97M-V": {"on_each_member's_sign": {"agree": 3, "disagree": 0}, "on_each_pair's_order": {"agree": 3, "disagree": 0}, "mean_difference": 6.13, "mean_absolute_difference_as_percent_of_the_mean_size": 2.5, "mean_absolute_difference_in_changes_between_members_as_percent_of_their_mean_size": 13.8}}}, {"quantity": "the saddle point's enthalpy over the separate reactants at 298 K, in kJ/mol", "methods_and_checks": ["Single points, in Gaussian bases, on PBE0-D3(BJ) structures, with shared vibrational and spin–orbit terms. CCSD(T) is in a triple-zeta basis, with MP2's correction to quadruple zeta. A member may never have been made. The check that follows covers only the members that are marked as within it. A check on 9 measured activation energies (of β-hydride elimination from alkyls of B, Al and Ga, and of the decay of SiH4, Si2H6 and GeH4) missed its marks, as only 5 gave a saddle in PBE0. With ωB97M-V added for such saddles, 9 of the same cases give one, and ωB97M-V is off by a mean of 10 kJ/mol (6.3%), and most on Si2H6, whose saddle lies under its products. Its changes between like molecules are 83% off, and too few are clear for a verdict."], "members": [{"member": "TiCl3(OMe) (Z = Cl)", "note": "In enthalpy the saddle lies below the separate products, so parting those takes more than this barrier.", "ωB97M-V": 256.0, "PBE0-D3(BJ)": 270.9, "r²SCAN-D4": 271.2, "ωB97M(2)": 266.7, "CCSD(T)": 262.5}, {"member": "Ti(NMe2)3(OMe) (Z = NMe2, dimethylamido)", "ωB97M-V": 241.4, "PBE0-D3(BJ)": 243.0, "r²SCAN-D4": 239.4, "ωB97M(2)": 242.3, "CCSD(T)": 242.8}, {"member": "Ti(OMe)4 (Z = OMe, methoxo)", "note": "In enthalpy the saddle lies below the separate products, so parting those takes more than this barrier.", "ωB97M-V": 223.0, "PBE0-D3(BJ)": 231.3, "r²SCAN-D4": 228.2, "ωB97M(2)": 226.2, "CCSD(T)": 225.6}], "agreement": {"margin": 4.0, "all methods": {"on_each_member's_sign": {"agree": 3, "disagree": 0}, "on_each_pair's_order": {"agree": 3, "disagree": 0}}, "PBE0-D3(BJ) against ωB97M-V": {"on_each_member's_sign": {"agree": 3, "disagree": 0}, "on_each_pair's_order": {"agree": 3, "disagree": 0}, "mean_difference": 8.27, "mean_absolute_difference_as_percent_of_the_mean_size": 3.4, "mean_absolute_difference_in_changes_between_members_as_percent_of_their_mean_size": 40.3}, "r²SCAN-D4 against ωB97M-V": {"on_each_member's_sign": {"agree": 3, "disagree": 0}, "on_each_pair's_order": {"agree": 3, "disagree": 0}, "mean_difference": 6.13, "mean_absolute_difference_as_percent_of_the_mean_size": 3.1, "mean_absolute_difference_in_changes_between_members_as_percent_of_their_mean_size": 52.1}, "ωB97M(2) against ωB97M-V": {"on_each_member's_sign": {"agree": 3, "disagree": 0}, "on_each_pair's_order": {"agree": 3, "disagree": 0}, "mean_difference": 4.93, "mean_absolute_difference_as_percent_of_the_mean_size": 2.1, "mean_absolute_difference_in_changes_between_members_as_percent_of_their_mean_size": 29.7}, "CCSD(T) against ωB97M-V": {"on_each_member's_sign": {"agree": 3, "disagree": 0}, "on_each_pair's_order": {"agree": 3, "disagree": 0}, "mean_difference": 3.5, "mean_absolute_difference_as_percent_of_the_mean_size": 1.5, "mean_absolute_difference_in_changes_between_members_as_percent_of_their_mean_size": 15.5}}}]}